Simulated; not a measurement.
{"formula": "Cd(C4H3N2Cl)2(SCN)2", "space_group": "P-1", "property": "Seebeck coefficient against doping and temperature", "of": {"carriers": "holes"}, "method": {"name": "Boltzmann equation at a constant relaxation time, on HSE06's bands with spin–orbit coupling, as our own script fitted them to its levels and r²SCAN's", "program": "The DFT code and BoltzTraP2 26.3.1", "known_error": "In our only tests with gaps over 1 eV in r²SCAN, on three oxides and TiCoSb, whose gaps reach 2.2 eV, it fell short of all 14 measured coefficients, typically by a third. Our checks add no k-points between the lines that a note describes, so a value can occasionally be off by several times what they show, above all where many bands cross near an edge, as in a supercell."}, "notes": ["Each mass is that of one parabolic band with as many holes and the same conductivity or Seebeck coefficient.", "While one sign of carrier conducts, the coefficient depends on how the relaxation time changes with energy, and not on its length. The second set of values has scattering in proportion to the density of states, which in doped crystals missed measurements by more, nearly always falling short, and sometimes had the wrong sign.", "The highest power factor is sought among the dopings of 10¹⁷ to 10²¹ per cm³ that give the coefficient the carriers' own sign, and leave the Fermi level within 0.5 eV of the gap.", "Doping only moves the Fermi level in the static crystal's bands, which is crude at 10²¹ per cm³. Phonon drag and polarons are left out, and whether the crystal can be so doped or so heated isn't calculated.", "The remaining notes are on the crystal's structure and ground state.", "The gap in r²SCAN+rVV10 is typically 20 to 30% too narrow, by our tests."], "caution": "Some of these results are doubtful; see the notes after them.", "values": {"net_doping_per_cm3": [1e+18, 1e+19, 1e+20, 1e+21], "seebeck_coefficient_microvolt_per_K": {"300 K": [733, 535, 335, 126], "600 K": [752, 553, 354, 145], "900 K": [770, 571, 372, 168]}, "seebeck_coefficient_with_scattering_by_density_of_states_microvolt_per_K": {"300 K": [740, 541, 342, 134], "600 K": [760, 562, 362, 155], "900 K": [785, 586, 388, 186]}, "seebeck_coefficient_by_axis_microvolt_per_K": {"best conducting": {"300 K": [730, 531, 332, 123], "600 K": [749, 550, 351, 142], "900 K": [766, 568, 369, 164]}, "second": {"300 K": [779, 580, 380, 162], "600 K": [774, 576, 376, 164], "900 K": [785, 586, 387, 182]}, "third": {"300 K": [null, null, null, null], "600 K": [null, null, null, null], "900 K": [null, null, null, null]}}, "conductivity_over_relaxation_time_1e18_per_ohm_m_s": {"300 K": [0.0047, 0.047, 0.47, 4.2], "600 K": [0.0032, 0.032, 0.32, 2.8], "900 K": [0.0023, 0.023, 0.23, 2.0]}, "conductivity_over_relaxation_time_by_axis_1e18_per_ohm_m_s": {"best conducting": {"300 K": [0.013, 0.13, 1.3, 11], "600 K": [0.0087, 0.087, 0.86, 7.5], "900 K": [0.0062, 0.062, 0.61, 5.3]}, "second": {"300 K": [0.0011, 0.011, 0.11, 1.2], "600 K": [0.001, 0.01, 0.1, 0.95], "900 K": [0.00079, 0.0079, 0.078, 0.72]}, "third": {"300 K": [null, null, null, null], "600 K": [null, null, null, null], "900 K": [null, null, null, null]}}, "fermi_level_below_the_valence_band_top_eV": {"300 K": [-0.18, -0.12, -0.06, 0.01], "600 K": [-0.39, -0.27, -0.15, -0.02], "900 K": [-0.62, -0.44, -0.26, -0.06]}, "conductivity_mass_in_electron_masses": {"300 K": [6.0, 6.0, 6.0, 6.7], "600 K": [8.7, 8.7, 8.8, 10], "900 K": [12, 12, 12, 14]}, "seebeck_mass_in_electron_masses": {"300 K": [6.4, 6.4, 6.3, 4.8], "600 K": [3.7, 3.7, 3.6, 2.9], "900 K": [2.8, 2.8, 2.8, 2.4]}, "highest_power_factor_over_relaxation_time_1e10_W_per_m_K2_s": {"300 K": 8.3, "600 K": 6.7, "900 K": 5.9}, "doping_at_that_power_factor_per_cm3": {"300 K": 5e+20, "600 K": 5e+20, "900 K": 7e+20}, "seebeck_coefficient_at_that_power_factor_microvolt_per_K": {"300 K": 192, "600 K": 203, "900 K": 203}, "gap_of_these_bands_eV": 3.49}, "structure": {"cell": {"a": 5.637, "b": 6.65, "c": 11.056, "alpha": 77.33, "beta": 81.14, "gamma": 73.01}, "sites": [["Cd", "1a", 0, 0, 0], ["C", "2i", 0.0388, 0.5843, 0.2246], ["C", "2i", 0.1152, 0.4401, 0.3325], ["C", "2i", 0.3053, 0.7703, 0.2501], ["C", "2i", 0.3727, 0.6264, 0.3586], ["C", "2i", 0.406, 0.2247, 0.066], ["N", "2i", 0.1356, 0.75, 0.1848], ["N", "2i", 0.2438, 0.2086, 0.0167], ["N", "2i", 0.2756, 0.4604, 0.4006], ["H", "2i", 0.0957, 0.4337, 0.8299], ["H", "2i", 0.3858, 0.9037, 0.2163], ["H", "2i", 0.5052, 0.6459, 0.4138], ["S", "2i", 0.3717, 0.7559, 0.8627], ["Cl", "2i", -0.0048, 0.2205, 0.3795]], "relaxed_in": "r²SCAN+rVV10", "starting_structure": "a measured one from the Crystallography Open Database"}, "ground_state": {"method": "r²SCAN+rVV10", "program": "dft", "energy_above_hull_meV_per_atom": 349, "magnetic_order": "none"}, "notes_on_the_results": {"notes": ["The holes are so heavy that they may hop rather than move in bands, which the calculation assumes.", "The bands are r²SCAN's, corrected by a fit to HSE06's own levels at 37 k-points. Near the edges the fit misses a point that is left out of it by about 5 meV, on average.", "The bands have a gap of 3.49 eV, against a gap of 2.61 eV in r²SCAN with spin–orbit coupling.", "Within 0.3 eV of their top, the valence bands have maxima at the zone-boundary point k = (0.5, 0.5, 0) (one valley), at the zone-boundary point k = (0, 0, 0.5) (one valley, 0.01 eV lower), at a point near k = (0.26, 0.52, 0.36) (2 valleys, 0.21 eV lower) and at a point near k = (0.25, 0.12, −0.19) (2 valleys, 0.28 eV lower). Here k is in the reciprocal axes of the conventional cell. Valleys with a barrier of under 15 meV between them count as one. Where two bands cross, the interpolation can make the crossing look like a valley.", "The sums count the calculated bands' states within 1.2 eV of the band edges, with BoltzTraP2's limit on the Fermi function's argument (fd._FD_XMAX) set to 60. For the second set, our script finds the mean squared velocity at each energy in bins of 0.005 meV, on up to eight randomly shifted k-meshes.", "BoltzTraP2 interpolated the bands from 501 k-points that symmetry leaves distinct, and misses further points near the edges by about 1 meV. The crystal's lattice planes lie up to 10.7 Å apart, so each k-point near a band edge was put on a line of 12 across the zone, at right angles to those planes. As a check, the sums were repeated with lines of half as many, and with a Fourier series that is smoother from one line to the next, each time with other random shifts. That changes the given tables of Seebeck coefficients and conductivities by 3% or less, with a coefficient's size taken as at least 86 μV/K and at most 500. The values along an axis are null wherever it conducts under 2% as well as the best, since the fit's errors of a few meV can exceed the bands' own dispersion along it.", "The values without an axis are for grains of all orientations side by side. In so low a symmetry the axes are the conductivity's principal ones, which are found anew at each doping and temperature. It can conduct under 5% as well along the third as it does at best, so the coefficient there is of little use.", "The remaining notes are on the crystal's structure and ground state.", "Its volume ends 5% smaller than in the measured structure from which it began. The calculation leaves out thermal and zero-point expansion."]}, "run_times": {"this_property": ["r²SCAN single point (27 atoms, 24 k-points): 11 s on 4 vCPUs (AMD EPYC).", "r²SCAN single point (27 atoms, 120 k-points): 18 s on 16 vCPUs (AMD EPYC).", "r²SCAN single point with band energies, 2 runs (27 atoms, 24 k-points): 9 s (bands at 51 k-points) and 12 s (bands at 107 k-points) on 16 vCPUs (AMD EPYC).", "r²SCAN+SOC single point with band energies, 5 runs (27 atoms, 24 k-points): from 17 s (bands at 7 k-points) to 47 s (bands at 83 k-points) on 16 vCPUs (AMD EPYC), summing to 2.9 min.", "Gaussian-process model of a hybrid's correction to the bands, 3 runs: 1 to 2 s each on 4 vCPUs (Intel Xeon), summing to 4 s.", "HSE06+SOC single point with band energies, 2 runs (27 atoms, 12 k-points, light settings): 1.7 min (bands at 12 k-points) and 2.5 min (bands at 18 k-points) on 16 vCPUs (AMD EPYC).", "r²SCAN+SOC single point with band energies, 3 runs (27 atoms, 24 k-points, bands at 101 k-points): 98 s to 4.3 min each on 16 vCPUs (Intel Xeon), summing to 7.8 min.", "BoltzTraP2, band interpolation and Boltzmann transport, 3 runs (27 atoms, 10 bands): from 7 s (252 irreducible k-points) to 8 s (501 irreducible k-points) on 4 vCPUs (AMD EPYC), summing to 23 s.", "BoltzTraP2, band interpolation and search for valleys (27 atoms, 10 bands, 204 irreducible k-points): 1 s on 4 vCPUs (AMD EPYC).", "Together these used 4.2 vCPU-hours."]}}